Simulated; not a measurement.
{"material": "amorphous Ta₅₀Zr₃₀La₂₀ oxide", "family": "optical oxide films and glasses", "design": {"base": "Ta", "second": "Zr", "second_percent": 30, "third": "La", "third_percent": 20, "fourth": null, "fourth_percent": 0}, "nominal_atomic_percent": {"La": 6.35, "O": 68.25, "Ta": 15.87, "Zr": 9.52}, "method": "One cell of this glass, which learned potentials quenched from the melt and DFT then relaxed. One cell's values scatter about the glass's. Springs kept the hot anions from pairing. So fast a quench leaves more disorder than a real glass has, and the composition may really crystallise or unmix. VASP then calculated the cells in r²SCAN+rVV10 at one k-point, without spin. A cell counts as relaxed if no force is over 0.15 eV/Å. A learned potential proposes how the ions follow a strain or a field, and directions in which it slides are pinned. That can leave one cell's modulus a fifth too high. The moduli are Voigt's averages, an upper bound. Neighbours are counted within 1.32 times the cation's usual distance to its three nearest anions, and their means are over the cations. The mean bond length averages each kind of bond's median. The formation energy is from the elements' crystals and molecules, whose runs had their own cutoff and k-meshes, with no correction. The electrons' responses are plain r²SCAN's. The spectrum is of independent electrons on a finer mesh, with the empty bands raised by HSE06's shift. Tauc's line is fitted where α is 30,000 to 200,000 per cm, and no gap is given where it ends well below the cells' lowest transitions. The index is at 633 nm, from ε∞ in a finite field, with that spectrum's dispersion.", "check_against_measurements": {"summary": "Against measurements on dense films and bulk glasses of oxides and oxynitrides, this method's mean error, and its root-mean-square error in a change, were: density 1% low and 5% (45 cases); Young's modulus 18% low and 21% (29 cases); index 1% high and 3% (34 cases); dielectric constant κ 3% low and 37% (76 cases); Tauc gap 13% low and 23% (31 cases, and 1 with no value). Over amorphous materials of all sorts, they were 1% high and 2% for 50 bond lengths, and 1% high and 13% for 53 coordination numbers. No formation energy or thermal conductivity was compared.", "properties": {"density": {"bar": "met", "least_change_taken_as_resolved": "12%"}, "Young's modulus": {"bar": "missed, with an error in a change of 21% (23% among films), against a bar of 11% and 64% for predicting no change", "least_change_taken_as_resolved": "26%"}, "refractive index": {"bar": "missed, with an error in a change of 4.1% among films, against a bar of 3.5% and 19% for predicting no change", "least_change_taken_as_resolved": "7%"}, "dielectric constant κ": {"bar": "missed, with an error in a change of 37% (45% among films), against a bar of 15% and 90% for predicting no change", "least_change_taken_as_resolved": "57%"}, "Tauc gap": {"bar": "missed, with an error in a change of 23%, against a bar of 9% and 39% for predicting no change", "least_change_taken_as_resolved": "26%"}, "mean bond length": {"bar": "missed, with an error in a change of 2.7% among films, against a bar of 2% and 22% for predicting no change", "least_change_taken_as_resolved": "4%"}, "mean coordination number": {"bar": "missed, with an error in a change of 13% (15% among films), against a bar of 10% and 69% for predicting no change", "least_change_taken_as_resolved": "17%"}}}, "known_limit": "In the comparison with measurements, five of nine films with much La or Zr had a calculated κ of 1.6 to 1.8 times the measured one, though two of LaLuO₃ had a third too little. So a rise in κ that comes from adding either may not be real.", "atoms_in_the_cell": {"La": 7, "O": 68, "Ta": 15, "Zr": 10}, "density_g_per_cm3": 7.126, "youngs_modulus_gpa": 106.231, "mean_coordination": 6.5, "mean_bond_length_angstrom": 2.172, "formation_energy_ev_per_atom": -3.409, "bulk_modulus_gpa": 104.063, "shear_modulus_gpa": 39.941, "failures": [], "structure_from_the_learned_potential": {"cubic_cell_side_angstrom": 11.046, "positions_angstrom": {"La": [[1.602, 9.471, 3.882], [2.366, 0.988, 10.816], [0.113, 8.215, 10.247], [0.832, 0.293, 7.361], [6.869, 7.729, 7.058], [7.322, 1.847, 2.945], [4.108, 2.888, 7.383]], "O": [[0.723, 3.052, 10.927], [9.011, 0.995, 1.531], [1.974, 6.261, 2.385], [10.308, 10.253, 8.841], [4.892, 6.367, 7.691], [2.28, 2.299, 8.762], [4.892, 1.517, 9.941], [2.309, 4.592, 7.509], [5.347, 0.776, 2.554], [4.376, 0.462, 7.57], [8.705, 7.786, 5.436], [9.127, 1.633, 9.905], [7.528, 5.457, 8.424], [6.007, 0.824, 5.519], [4.11, 4.935, 5.406], [6.216, 4.909, 0.242], [6.339, 6.686, 4.589], [3.584, 1.411, 4.801], [0.626, 9.327, 1.607], [5.019, 3.938, 9.212], [0.091, 9.305, 6.207], [9.808, 7.342, 8.01], [3.91, 2.717, 1.068], [1.879, 2.622, 2.941], [9.303, 1.068, 7.155], [9.189, 9.322, 2.894], [0.119, 0.701, 0.45], [0.362, 4.522, 4.249], [7.912, 9.852, 7.041], [4.627, 5.97, 2.69], [0.893, 6.355, 6.387], [8.458, 0.322, 4.452], [6.773, 4.218, 5.499], [3.799, 8.282, 2.141], [2.934, 5.09, 10.981], [2.292, 7.825, 0.063], [9.983, 3.304, 2.114], [9.319, 9.41, 0.209], [4.602, 7.211, 10.643], [2.485, 10.417, 6.055], [8.938, 6.713, 10.622], [0.082, 0.349, 3.347], [9.147, 2.92, 4.598], [10.772, 3.927, 8.291], [2.938, 0.269, 1.999], [7.634, 7.178, 1.598], [0.125, 7.567, 4.167], [4.267, 10.253, 10.786], [7.298, 10.255, 9.74], [2.594, 7.64, 8.318], [6.277, 9.047, 3.33], [10.525, 6.072, 1.433], [5.23, 9.05, 5.896], [0.404, 5.925, 9.71], [4.934, 9.231, 8.587], [3.013, 7.557, 5.07], [6.851, 2.338, 0.659], [9.165, 4.11, 10.783], [9.151, 5.97, 3.49], [5.031, 3.18, 3.374], [2.004, 10.0, 9.417], [6.897, 0.986, 8.088], [6.878, 7.719, 9.483], [9.551, 5.217, 6.215], [6.468, 9.408, 0.882], [7.33, 4.434, 2.985], [3.946, 9.938, 3.924], [0.675, 2.36, 5.755]], "Ta": [[3.397, 6.537, 1.058], [4.326, 10.735, 5.679], [5.542, 11.011, 9.077], [8.739, 0.188, 8.852], [3.606, 1.824, 2.945], [0.272, 6.039, 3.115], [10.447, 7.621, 6.245], [10.216, 10.477, 1.804], [10.045, 2.37, 0.416], [7.701, 8.406, 11.021], [3.401, 8.687, 9.662], [8.457, 4.597, 4.761], [5.395, 3.144, 11.033], [7.777, 0.396, 6.114], [5.435, 4.848, 4.083]], "Zr": [[7.932, 7.966, 3.505], [5.826, 5.842, 9.467], [1.538, 4.305, 9.583], [3.061, 6.445, 6.734], [0.433, 4.278, 6.469], [9.43, 5.417, 9.058], [8.612, 5.343, 1.325], [4.703, 7.907, 4.016], [4.816, 10.062, 1.812], [0.092, 2.36, 3.776]]}}, "structure_relaxed_by_dft": {"cubic_cell_side_angstrom": 10.984, "positions_angstrom": {"La": [[1.592, 9.235, 3.901], [2.361, 0.971, 10.695], [0.035, 8.084, 10.274], [0.832, 0.238, 7.298], [6.86, 7.692, 7.018], [7.179, 1.805, 3.109], [4.236, 2.929, 7.239]], "O": [[0.819, 3.088, 10.904], [9.429, 1.507, 2.086], [1.88, 5.947, 2.181], [10.273, 10.193, 8.814], [4.851, 6.285, 7.649], [2.286, 2.268, 8.7], [4.907, 1.474, 9.975], [2.323, 4.473, 7.397], [5.255, 0.742, 2.55], [4.405, 0.528, 7.487], [8.659, 7.714, 5.352], [9.036, 1.59, 10.157], [7.459, 5.454, 8.327], [6.071, 0.806, 5.426], [4.058, 4.865, 5.38], [6.249, 4.887, 0.269], [6.338, 6.604, 4.549], [3.554, 1.385, 4.793], [0.586, 9.204, 1.632], [5.151, 3.835, 9.16], [0.136, 9.165, 6.081], [9.748, 7.308, 7.931], [3.875, 2.714, 1.091], [1.721, 2.513, 2.912], [9.296, 1.175, 7.319], [8.987, 9.503, 2.819], [0.088, 0.732, 0.448], [0.319, 4.39, 4.284], [7.952, 9.812, 6.987], [4.572, 5.907, 2.644], [0.899, 6.235, 6.383], [8.678, 0.538, 4.604], [6.662, 4.138, 5.51], [3.706, 8.178, 2.145], [3.075, 5.046, 10.739], [2.244, 7.74, 0.055], [10.143, 3.908, 2.03], [9.219, 9.494, 0.194], [4.582, 7.211, 10.594], [2.531, 10.259, 6.071], [8.811, 6.703, 10.448], [0.232, 0.177, 3.414], [9.032, 3.031, 4.528], [10.721, 3.846, 8.221], [2.872, 0.227, 1.952], [7.532, 7.211, 1.537], [0.139, 7.258, 4.105], [4.198, 10.173, 10.686], [7.234, 10.174, 9.637], [2.543, 7.531, 8.269], [6.226, 8.994, 3.275], [10.312, 6.447, 1.365], [5.233, 8.98, 5.829], [0.383, 5.835, 9.651], [4.859, 9.184, 8.483], [3.007, 7.469, 5.014], [6.856, 2.31, 0.795], [9.111, 4.111, 10.653], [8.995, 5.947, 3.408], [4.919, 3.109, 3.397], [1.965, 9.94, 9.336], [6.896, 1.016, 8.083], [6.777, 7.702, 9.4], [9.484, 5.206, 6.239], [6.392, 9.438, 0.85], [7.185, 4.384, 3.004], [3.91, 9.85, 3.886], [0.565, 2.183, 5.712]], "Ta": [[3.371, 6.462, 1.031], [4.311, 10.673, 5.624], [5.491, 10.934, 9.024], [8.74, 0.238, 8.95], [3.474, 1.795, 2.907], [0.159, 5.781, 2.92], [10.405, 7.484, 6.151], [10.286, 10.499, 1.812], [10.09, 2.576, 0.506], [7.619, 8.428, 10.922], [3.34, 8.613, 9.587], [8.32, 4.684, 4.77], [5.414, 3.104, 0.04], [7.812, 0.478, 6.199], [5.38, 4.787, 4.024]], "Zr": [[7.931, 7.988, 3.427], [5.772, 5.81, 9.416], [1.597, 4.267, 9.45], [3.027, 6.362, 6.675], [0.439, 4.143, 6.376], [9.387, 5.377, 8.868], [8.506, 5.394, 1.218], [4.713, 7.838, 3.997], [4.717, 9.985, 1.792], [10.882, 2.228, 3.756]]}}, "run_times": ["melt and quench on the learned potential PET-MAD-S 1.6 (with VASP's single points, to correct its pressure), 6 runs (97 to 101 atoms): 4,905 to 8,848 s each on 4 vCPUs (Intel Xeon).", "r²SCAN+rVV10 relaxation in VASP, 6 runs (97 to 101 atoms): 919 to 4,684 s each on 16 vCPUs (AMD EPYC, Intel Xeon).", "r²SCAN response to a field in VASP, 4 runs (97 to 101 atoms): 2,140 to 3,490 s each on 16 vCPUs (AMD EPYC, Intel Xeon).", "r²SCAN+rVV10 force constants in VASP, 4 runs (97 to 101 atoms): 705 to 1,678 s each on 16 vCPUs (AMD EPYC, Intel Xeon).", "r²SCAN+rVV10 elastic constants in VASP, 6 runs (97 to 101 atoms): 1,112 to 2,166 s each on 16 vCPUs (AMD EPYC, Intel Xeon).", "HSE06 levels in VASP, 4 runs (97 to 101 atoms): 347 to 577 s each on 16 vCPUs (AMD EPYC, Intel Xeon).", "r²SCAN optical spectrum in VASP, 4 runs (97 to 101 atoms): 668 to 1,876 s each on 16 vCPUs (AMD EPYC, Intel Xeon)."]}